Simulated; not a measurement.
{"formula": "TeSe4", "space_group": "Cc", "property": "Pockels effect", "method": {"name": "r²SCAN perturbation theory for χ⁽²⁾, the Raman tensors and the Born charges, and r²SCAN+rVV10 finite displacements for the vibrations at Γ, in a clamped cell at 0 K and at low optical frequency", "program": "The DFT code, with our own scripts for combining those by Veithen, Gonze and Ghosez's formula", "known_error": "In our tests on three crystals whose gaps in r²SCAN are under 1.5 eV, CdSe's r was 0.9 times the measured one, GaAs's 1.4 times, and CuCl's had the wrong sign."}, "notes": ["r is in Voigt's notation, with x along a, y along b and z normal to both. Symmetry gives the entries that aren't listed, and all change sign in the inverted crystal.", "Each largest value is over all polarisations of the light and directions of the field. The field's sense, which isn't given, is the one that makes r positive, and its parts' signs follow that.", "A field E changes the refractive index n by −n³rE/2.", "The electrons' and the ions' parts are given for the six largest entries only.", "The values leave out spin–orbit coupling.", "The remaining notes are on the crystal's structure and ground state.", "Without spin–orbit coupling, a narrow gap in r²SCAN+rVV10 of a compound of Sb, Te, Hg or Tl can be too wide as well as too narrow."], "structure": {"cell": {"a": 14.878, "b": 4.822, "c": 10.174, "beta": 118.16}, "sites": [["Te", "4a", 0, 0.2116, 0], ["Se", "4a", 0.0762, 0.4433, 0.7494], ["Se", "4a", 0.1505, 0.1501, 0.6499], ["Se", "4a", 0.3561, 0.4734, 0.5494], ["Se", "4a", 0.3942, 0.305, 0.7836]], "relaxed_in": "r²SCAN+rVV10", "starting_structure": "a calculated one from the Alexandria database"}, "values": {"largest_r_pm_per_V": 31.1, "largest_n3r_pm_per_V": 1746, "largest_n3r_over_the_permittivity_along_the_field_pm_per_V": 74.0, "of_the_largest_r": {"light_polarised": "at θ = 21° from z and φ = 180° from x", "field": "at θ = 20° from z and φ = 180° from x", "electrons_part_pm_per_V": 14.2, "ions_part_pm_per_V": 16.9, "clamped_permittivity_along_the_field": 24.8, "vibrations_that_give_most": [{"frequency_cm-1": 123, "part_pm_per_V": 10.9, "kinetic_energy": "58% on Te and 42% on Se"}, {"frequency_cm-1": 33, "part_pm_per_V": 4.36, "kinetic_energy": "70% on Se and 30% on Te"}]}, "of_the_largest_n3r_over_the_permittivity": {"light_polarised": "at θ = 23° from z and φ = 180° from x", "field": "at θ = 62° from z and φ = 180° from x", "refractive_index": 3.826, "r_pm_per_V": 23.0, "electrons_part_pm_per_V": 11.2, "ions_part_pm_per_V": 11.8, "clamped_permittivity_along_the_field": 17.4, "vibrations_that_give_most": [{"frequency_cm-1": 123, "part_pm_per_V": 6.74, "kinetic_energy": "58% on Te and 42% on Se"}, {"frequency_cm-1": 33, "part_pm_per_V": 3.1, "kinetic_energy": "70% on Se and 30% on Te"}]}, "r_pm_per_V": {"r33": 23.1, "r53": -14.9, "r11": -14.2, "r31": -13.8, "r62": -8.43, "r13": -6.81, "r21": -4.66, "r51": -4.6, "r23": 3.96, "r42": 3.15}, "electrons_parts_pm_per_V": {"r33": 10.3, "r53": -6.48, "r11": -5.78, "r31": -7.23, "r62": -3.68, "r13": -2.63}, "ions_parts_pm_per_V": {"r33": 12.8, "r53": -8.38, "r11": -8.42, "r31": -6.58, "r62": -4.75, "r13": -4.18}, "refractive_indices_for_light_polarised": {"at θ = 62° from z and φ = 0° from x": 2.754, "along b": 3.199, "along c": 3.841}}, "ground_state": {"method": "r²SCAN+rVV10", "program": "dft", "energy_above_hull_meV_per_atom": 117, "magnetic_order": "none"}, "notes_on_the_results": {"notes": ["The electrons' response keeps r²SCAN's own gap, which is about 0.9 eV on its k-mesh, though a mesh can miss the band edges. The cell is clamped, as above its acoustic resonances, so the part that a piezoelectric strain adds is left out.", "The product n³r is largest for about the same light and field as r."]}, "run_times": {"this_property": ["r²SCAN DFPT Raman tensors and χ⁽²⁾ with their ground state (10 atoms, 75 k-points, 500-point k-mesh for the density and further k-points of its own for the field's response): 12 min on 16 vCPUs (AMD EPYC).", "r²SCAN+rVV10 finite-difference Γ-point phonons with their ground state (10 atoms, 81 k-points): 10 s on one H100 GPU.", "r²SCAN DFPT permittivity and Born charges with their ground state (10 atoms, 81 k-points, 375-point k-mesh for the density and further k-points of its own for the field's response): 10 s on one H100 GPU.", "Together these used 3.2 vCPU-hours and 20 s of an H100."]}}